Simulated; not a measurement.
{"fragment": "Al(CH3)Cl2", "formula": "AlCH3Cl2", "face": "Mo(111)", "about": "Part of a network of reactions for the thermal atomic layer deposition of Mo on itself. The slab was cut from the crystal at rev-vdW-DF2's lattice (a = 3.149 Å), and is 9.7 Å thick, with its lowest 50% of atoms held. In rev-vdW-DF2 its surface energy is 8% above that of the lowest face that was tried, (110). In rev-vdW-DF2's tests of this slab with Cl, CO and an adatom, a finer k-mesh than the energies' moved an energy of adsorption by up to 0.03 eV (1.5%), a wider cell (where the site was the same) by 0.010 eV (0.6%), and more held layers by 0.06 eV (3.7%), where the percentages are of those energies' mean size.", "method": "Plane-wave PAW DFT. rev-vdW-DF2 made the structures and vibrations, from starts that learned potentials proposed, and r²SCAN+rVV10, optB88-vdW and RPBE are single points on those structures. optB88-vdW is close kin to rev-vdW-DF2, so their agreement shows little, and RPBE has no dispersion, so it binds large fragments too weakly. A star marks what is adsorbed. Each fragment is alone in its cell on a clean face, where a film that grows is crowded and rough. Energies are electronic, with no zero-point energy unless they say so. The slab is Mo84, with its lowest 42 atoms held, in a cell of 1.20 nm² by 27.5 Å, with a dipole correction. Its k-mesh is 2×2 shifted for structures and 3×3 shifted for energies, which are extrapolated from a Gaussian smearing of 0.2 eV. Each energy had a search for lower electronic states. rev-vdW-DF2's also tested for a magnet, and the other methods have spin only where it found one. Free molecules and solids were relaxed in rev-vdW-DF2 too, in cells and meshes of their own, and each method has one cutoff for them and the slab. Atoms count as bonded within 1.22 times the sum of their covalent radii plus 0.1 Å, and hollows of different stacking aren't told apart. Wavenumbers are with the slab held still, so by the reduced mass the stretch of a bond to one of its atoms is too low, by up to about half where that atom is much the lighter.", "search": "The learned potential PET-MAD relaxed 112 starts, which were made by docking it at random sites. It then tried 64 changes to the lowest. Another learned potential relaxed 144 more starts. DFT relaxed 3 of the proposed structures.", "known_errors": ["Against 9 binding energies of H, O and small molecules on Ru, Rh and Ir, derived from measurements, the mean absolute error was 0.33 eV (29% of the mean size) in rev-vdW-DF2, 0.49 (43%) in r²SCAN+rVV10, 0.33 (29%) in optB88-vdW and 0.29 (25%) in RPBE. In rev-vdW-DF2, all of them were too strong. RPBE's error is mostly that of NH₃ and two alkanes, which it binds too weakly or not at all. In rev-vdW-DF2, 7 differences between them of over 0.2 eV (0.61 on average) were 25% off, and 100% had the right sign. So rev-vdW-DF2 missed our pass mark (0.2 eV and 25%, with differences under 50% off and 85% right in sign). Trends between faces are barely tested. No measured case had a halogen, a precursor or a large ligand, or was on Mo or a compound.", "In all 26 whole reactions that were checked against tabulated enthalpies (of metal halides, carbonyls and RuO₄), all four methods put the way from the gaseous precursor to the film too far uphill, by a mean 1.6 to 1.9 eV a molecule (47% to 57% of the mean size). Their spread doesn't show this error, and how it's shared among the steps is unknown.", "A random 75 early fragments were searched again, about three times as hard and from another seed. In rev-vdW-DF2 that found a state over 0.1 eV lower (3% of a mean formation energy) in 6 of them, by at most 0.8 eV. The larger ones among them had had about 50 to 65 starts on PET-MAD, where later ones have 112."], "first_starts_that_became_something_else_on_PET-MAD": {"Al(CH3)Cl* + Cl*": 34, "Al(CH3)* + 2 Cl*": 14, "Al* + CH3* + 2 Cl*": 2, "AlCl* + CH3* + Cl*": 1}, "adsorption_energy_eV": {"reaction": "Al(CH3)Cl2(g) → Al(CH3)Cl2*", "rev-vdW-DF2": -3.54, "r²SCAN+rVV10": -4.02, "optB88-vdW": -3.43, "RPBE": -2.43, "range": "1.59 eV, 47% of their mean size (0.59 eV without RPBE)", "signs": "agree"}, "formation_energy_eV": {"reaction": "Al(solid) + CH4(g) + 2 HCl(g) → Al(CH3)Cl2* + 1.5 H2(g)", "rev-vdW-DF2": -5.08, "r²SCAN+rVV10": -5.57, "optB88-vdW": -5.21, "RPBE": -3.85, "range": "1.72 eV, 35% of their mean size (0.49 eV without RPBE)", "signs": "agree"}, "desorption": {"about": "Whole, by detailed balance with an ideal gas, assuming that every collision sticks with no barrier, on 15 sites a nm². It may react sooner. The adsorbate's atoms vibrate harmonically on a rigid slab, with imaginary modes and those under 50 cm⁻¹ raised to that, which understates the entropy of what is loosely bound.", "°C": [200, 300, 400], "rev-vdW-DF2_zero_point_change_on_adsorbing_eV": -0.01, "free_energy_of_adsorption_at_10_Pa_eV": {"rev-vdW-DF2": [-2.17, -1.89, -1.62], "r²SCAN+rVV10": [-2.65, -2.37, -2.09], "optB88-vdW": [-2.06, -1.78, -1.5], "RPBE": [-1.06, -0.78, -0.5]}, "log10_rate_constant_per_s": {"rev-vdW-DF2": [-19.2, -12.8, -8.3], "r²SCAN+rVV10": [-24.3, -17.0, -11.9], "optB88-vdW": [-18.0, -11.8, -7.4], "RPBE": [-7.4, -3.0, 0.1], "range": [16.9, 14.0, 12.0], "range_without_RPBE": [6.3, 5.2, 4.5]}}, "in_rev-vdW-DF2": {"bonded": "Al to 7 Mo; C to 1 Mo; Cl to 1 Mo (×2)", "bonds_to_the_slab_Å": {"Al1–Mo(s)": [2.68, 2.69, 2.9, 2.92, 3.12, 3.14, 3.26], "C2–Mo(s)": [2.27], "Cl6–Mo(s)": [2.48], "Cl7–Mo(s)": [2.48]}, "own_bonds_Å": {"Al1–C2": 2.17, "C2–H3": 1.1, "C2–H4": 1.11, "C2–H5": 1.11, "Al1–Cl6": 2.36, "Al1–Cl7": 2.37}, "bader_charge_e": -0.5, "bader_charges_e": {"Al1": 1.58, "C2": -0.72, "H3": 0.06, "H4": 0.02, "H5": 0.02, "Cl6": -0.73, "Cl7": -0.73}, "work_function_eV": {"clean": 4.27, "with_it": 4.34}, "d_band_centre_of_the_bonded_atoms_when_clean_eV": -0.17, "largest_move_of_a_slab_atom_Å": 0.12, "wavenumbers_cm-1": "52 76 78 149 155 186 200 205 222 275 295 329 414 546 598 1160 1358 1369 2843 2917 2983", "poses_and_their_eV_above_it_on_the_structures_mesh": [["Al to 7 Mo; C to 1 Mo; Cl to 1 Mo (×2)", 0.0], ["Al to 4 Mo; C to 1 Mo; Cl to 1 Mo (×2)", 0.57]], "structure_Å": "Al1 0.00 0.00 1.17; C2 -0.61 1.76 2.29; H3 -0.43 1.13 3.19; H4 0.06 2.63 2.41; H5 -1.67 2.08 2.37; Cl6 1.94 -0.39 2.46; Cl7 -1.28 -1.52 2.46; Mo(s) 0.05 -0.12 -1.51; Mo(s) 1.74 1.82 -0.71; Mo(s) -2.47 0.37 -0.71; Mo(s) 0.88 -2.53 -0.70; Mo(s) -0.81 2.34 0.11; Mo(s) 2.64 -0.61 0.09; Mo(s) -1.69 -2.11 0.10"}, "run_times": ["a search for a fragment's poses with the learned potential PET-MAD (91 atoms): 735 s on 16 vCPUs (Intel Xeon).", "relaxations with a learned potential, and not DFT (91 atoms): 24 s on one shared H100.", "rev-vdW-DF2 relaxation of a slab, 4 runs (84 to 91 atoms): 71 to 357 s each on 16 vCPUs (AMD EPYC, Intel Xeon).", "rev-vdW-DF2 single point on a slab, with a search for lower electronic states, 3 runs (84 to 91 atoms): 73 to 978 s each on 16 vCPUs (AMD EPYC, Intel Xeon).", "r²SCAN+rVV10 single point on a slab, with a search for lower electronic states, 2 runs (84 to 91 atoms): 220 to 430 s each on 16 vCPUs (AMD EPYC).", "optB88-vdW single point on a slab, with a search for lower electronic states, 2 runs (84 to 91 atoms): 70 to 123 s each on 16 vCPUs (AMD EPYC).", "RPBE single point on a slab, with a search for lower electronic states, 2 runs (84 to 91 atoms): 75 to 80 s each on 16 vCPUs (AMD EPYC).", "rev-vdW-DF2 force constants of an adsorbate by finite differences in the DFT code, 2 runs (91 atoms): 412 to 823 s each on 16 vCPUs (AMD EPYC)."]}